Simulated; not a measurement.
{"formula": "Cr0.5Zn0.5Pt3", "space_group": "Pm-3m", "property": "random alloy", "of": {"alloy": "Cr1-xZnxPt3", "x": 0.5}, "method": {"name": "r²SCAN on a special quasirandom cell of 64 atoms, at 0 K and without the entropy of mixing", "program": "The DFT code, and icet 4.0 for the arrangement", "known_error": "We have no test on such alloys, and in our tests on eight alloys of two metals, the mixing energy missed the measured or fitted one by 17 meV per atom on average, and by 48 in Cu–Au."}, "notes": ["In our tests on metals, r²SCAN made strong magnets' moments 14% too large on average, and gave moments to many that have no magnetic order, which can also shift a mixing energy.", "The distances are means over each shared site's 12 nearest atoms.", "The formation energy is relative to antiferromagnetic bcc Cr, hcp Zn and fcc Pt.", "r²SCAN puts the magnetic metals Cr, Fe and Co too low in energy beside many of their compounds, so one that has been made can seem unstable, most of all where that element is among its competing phases. In our tests, the formation energies of CoSb, Co₂P, Zr₂Co, HfCo₂, FeGe, FeSi and Cr₃Si lay about 0.1 to 0.2 eV per atom above measured ones, but those of Pt's alloys with Cr or Fe (CrPt₃, FePt, FePt₃ and Fe₃Pt) lay about as far below."], "values": {"mixing_energy_meV_per_atom": -11.9, "interaction_parameter_eV_per_shared_site": -0.19, "formation_energy_eV_per_atom": -0.361, "net_spin_moment_μB_per_atom": null, "mean_sizes_of_spin_moments_in_atomic_spheres_μB": {"Cr": 3.06}, "density_g_per_cm3": 18.08, "volume_Å3_per_atom": 14.78, "volume_above_vegards_law_percent": -0.1, "mean_nearest_neighbour_distances_Å": {"Cr–Pt": 2.75, "Zn–Pt": 2.76}}, "structure": {"cell": {"a": 3.896}, "sites": [[{"Cr": 0.5, "Zn": 0.5}, "1a", 0, 0, 0], ["Pt", "3c", 0, 0.5, 0.5]], "relaxed_in": "r²SCAN", "starting_structure": "one between the relaxed CrPt3 and Pt3Zn, both begun in the structure of CrPt3, which is a measured one from the Crystallography Open Database"}, "ground_state": {"method": "r²SCAN", "program": "dft", "energy_above_hull_meV_per_atom": 0}, "notes_on_the_results": {"notes": ["Among measured and predicted phases the hull is of CrPt6Zn (P4/mmm), and lies 11 meV per atom below the end members in this structure, from which the mixing energy is taken. The alloy lies below that hull.", "The mixing energy takes the end members on the cell's own k-points, and would be −11.9 meV per atom with them on their usual meshes. In our tests on small cells of metals, the k-points left errors of up to 4 meV per atom in the mixing energy.", "The cell's spins were started in the antiferromagnetic order that was found for CrPt3. No other start was tried, so a lower state may exist, and a real alloy's spins may be disordered. The mixing energy is taken from each end member's own lowest state, which for Pt3Zn has no moments.", "The structure is the supercell's average, in CrPt3's symmetry, and the atoms lie up to 0.03 Å from its sites. A learned potential took the relaxation's first steps, and DFT finished it.", "Another structure of this formula, one from OQMD in space group P4/mmm, lies 1 meV per atom above the crystal, which counts as a tie, and has nearly the same volume.", "The cell's net moment of 0.01 μB per atom doesn't count as a value, since it may depend on this one arrangement, and on how its spins were started."]}, "run_times": {"this_property": ["r²SCAN single point, 8 runs (spin-polarised): from 5 s (4 atoms, 128 k-points) to 39 s (8 atoms, 432 k-points, light settings) on 4 vCPUs (Intel Xeon), summing to 2.7 min.", "r²SCAN single point, 3 runs (16 atoms, spin-polarised): from 14 s (256 k-points, light settings) to 27 s (864 k-points) on 16 vCPUs (AMD EPYC), summing to 56 s.", "r²SCAN relaxation, 2 runs (spin-polarised, 4 steps): 9 s (4 atoms, 686 k-points) and 9 s (8 atoms, 7×7×7 k-mesh) on 4 vCPUs (Intel Xeon).", "r²SCAN relaxation, 2 runs (spin-polarised): 6 s (4 atoms, 3,456 k-points, 4 steps) and 44 s (16 atoms, 196 k-points, 5 steps) on 16 vCPUs (AMD EPYC).", "r²SCAN relaxation (8 atoms, 7×7×7 k-mesh, spin-polarised, 5 steps): 36 s on 16 vCPUs (AMD EPYC).", "r²SCAN single point, 2 runs (8 atoms, 9×9×9 k-mesh, spin-polarised): 15 to 27 s each on 16 vCPUs.", "r²SCAN single point with band energies (16 atoms, 864 k-points, bands at 111 k-points, spin-polarised): 75 s on 16 vCPUs (Intel Xeon).", "r²SCAN single point with density of states (16 atoms, 98 k-points, 784-point k-mesh for the density of states, spin-polarised): 14 s on 16 vCPUs (AMD EPYC).", "r²SCAN+SOC single point with density of states (16 atoms, 98 k-points, 784-point k-mesh for the density of states): 4.4 min on 16 vCPUs (AMD EPYC).", "The learned potential PET-MAD, first guess at the structure, which DFT may not use (4 atoms): 12 s on 4 vCPUs (AMD EPYC).", "r²SCAN single point, 10 runs: from 4 s (4 atoms, 686 k-points, spin-polarised, light settings) to 22 s (8 atoms, 432 k-points, spin-polarised, light settings) on 4 vCPUs, summing to 1.8 min.", "r²SCAN single point, 3 runs: from 27 s (4 atoms, 1,920 k-points) to 17 min (64 atoms, 120 k-points, spin-polarised) on 16 vCPUs (Intel Xeon), summing to 20 min.", "r²SCAN relaxation, 2 runs (4 atoms): 6 s (686 k-points, 4 steps) and 19 s (3,456 k-points, 5 steps) on 4 vCPUs (Intel Xeon).", "r²SCAN relaxation (64 atoms, 60 k-points, spin-polarised, 4 steps): 25 min on 16 vCPUs (Intel Xeon).", "r²SCAN single point with band energies (4 atoms, 686 k-points, bands at 140 k-points): 5 s on 4 vCPUs (AMD EPYC).", "The learned potential PET-OMat, relaxations of the shaken end members, with the choice of their supercell (64 atoms): 16 s on 4 vCPUs (Intel Xeon).", "icet and the learned potential PET-OMat, search for a special quasirandom structure, and its relaxation to start DFT from (64 atoms): 18 s on 4 vCPUs (Intel Xeon).", "Together these used 15 vCPU-hours.", "Of these, the runs added for a random alloy's supercell (methods run: r²SCAN, a learned potential) used 13 vCPU-hours.", "A calculation may also rest on runs that weren't added for it.", "Its runs, timed or not, include those on its pure end members."]}}